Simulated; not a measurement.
{"material": "Bi(0001) on Al-ended Ti₂AlN(0001) (211 MAX structure)", "family": "metal films on conducting carbides and nitrides", "design": {"metal": "Bi(0001)", "substrate": "Ti2AlN(0001):Al"}, "interface": "Bi(0001) on Al-ended Ti₂AlN(0001) (211 MAX structure)", "metal_structure": "α-arsenic", "model": "A clean film on a clean face, at 0 K. It is strained to a common cell with at least six of its atoms to a layer, and never to a smaller one or a multiple of that, even where the two lattices match, so it usually meets the face at many different sites. The work of adhesion is the work to part them, or twice the metal's surface energy if that is less. The contact angle follows from it by the Young–Dupré equation.", "method": "r²SCAN+rVV10 with PAW at 450 eV, in the DFT code. The learned potential PET-MAD searched for the face's reconstruction and the film's placing, and DFT relaxed the lowest that it found, with the ceramic's lower half held and the film's outer layers rigid. There is no dipole correction. Each material's crystal and surface energy, and an insulator's band edges, were calculated once beforehand, and aren't among this design's timed runs.", "check_against_measurements": {"summary": "The work of adhesion was compared with published wetting, mostly read at second hand (Samsonov 1980, Xiao 1996, Nicholas 1998, Frage 2002, and others). Nearly all is of liquid drops, whose works were divided by 0.78, the median ratio of the liquids' measured tensions to the calculated surface energies. Only six pairs on these crystals were scored, too few for a verdict. Changes between Ag, Cu, Co and Ni on TiN were 0.89 J/m² off, against 1.68 for predicting none. The one change of substrate was 2.7 J/m² off, against a single doubtful angle for Co on ZrN, so the least change is supported only for a change of metal. On TiN and TiC, Ag, Cu, Co and Sn came out 0.5 to 1.2 J/m² too high. Pairs that reacted in the laboratory or were disputed were left out, though some are allowed here, such as Co on TiC. The angle was not scored, and the height is unchecked. Those six are all on the rock salt structure. Two that were found later, Cu on Mo₂C and Ag on Ti₂SnC, were missed by 0.1 and 0.2 J/m². The second was calculated to wet fully, so its value is just twice silver's surface energy. The other structures are unchecked, as are films of Sb, Bi and compounds.", "properties": {"work of adhesion": {"bar": "missed, with an error in a change of 1.30 J/m² where at most 0.45 was allowed, on 4 independent changes where 8 were needed", "least_change_taken_as_resolved": "1.5 J/m²"}}}, "warnings": ["This face's ending names its highest atoms, or an ionic crystal's highest cation, which needn't make up its whole outer plane.", "There is no spin–orbit coupling, which weakens the bonds of metallic bismuth, and lowers the conduction edge of a compound of lead or bismuth."], "work_of_adhesion_J_per_m2": 0.62, "work_to_part_J_per_m2": 0.8, "work_to_part_before_sides_relax_J_per_m2": 0.88, "work_to_part_by_PET_MAD_J_per_m2": 0.45, "given_back_as_sides_relax_J_per_m2": {"film": 0.07, "ceramic": 0.01}, "contact_angle_degrees": 0, "metal_surface_energy_J_per_m2": 0.31, "ceramic_surface_energy_mean_of_both_faces_J_per_m2": 2.55, "first_layer_above_highest_ceramic_atom_angstrom": 2.61, "first_layer_to_nearest_ceramic_atom": {"Bi–Al": {"least_angstrom": 2.86, "mean_angstrom": 2.9, "film_atoms": 7, "film_atoms_near_the_least": 7, "near_means_within_angstrom": 0.35}, "Bi–Ti": {"least_angstrom": 4.72, "mean_angstrom": 4.96, "film_atoms": 7, "film_atoms_near_the_least": 4, "near_means_within_angstrom": 0.35}, "Bi–N": {"least_angstrom": 5.91, "mean_angstrom": 6.11, "film_atoms": 7, "film_atoms_near_the_least": 4, "near_means_within_angstrom": 0.35}}, "in_the_top_angstrom_of_a_cell_of_the_bare_face": "1 Al", "area_angstrom2": 122.3, "film_principal_strains": [-0.0064, -0.0064], "angle_as_laid_between_film_shortest_in_plane_bond_and_face_shortest_repeat_degrees": 19.1, "k_mesh": [3, 3, 1], "crystals": ["Ti₂AlN is indexed in P63/mmc, with a = 2.971 Å, c = 13.601 Å, as DFT relaxed it. It started from the Materials Project's entry mp-4978, which PET-MAD relaxed first.", "Bi is indexed in R-3m, with a = 4.521 Å, c = 12.034 Å, as DFT relaxed it. It started from the Crystallography Open Database's entry 9009658, which PET-MAD relaxed first."], "structure_relaxed_by_PET_MAD": {"cell_angstrom": [[11.884, 0.0, 0.0], [5.942, 10.292, 0.0], [0.0, 0.0, 34.657]], "elements": ["Al", "Al", "Al", "Al", "Al", "Al", "Al", "Al", "Al", "Al", "Al", "Al", "Al", "Al", "Al", "Al", "Ti", "Ti", "Ti", "Ti", "Ti", "Ti", "Ti", "Ti", "Ti", "Ti", "Ti", "Ti", "Ti", "Ti", "Ti", "Ti", "N", "N", "N", "N", "N", "N", "N", "N", "N", "N", "N", "N", "N", "N", "N", "N", "Ti", "Ti", "Ti", "Ti", "Ti", "Ti", "Ti", "Ti", "Ti", "Ti", "Ti", "Ti", "Ti", "Ti", "Ti", "Ti", "Al", "Al", "Al", "Al", "Al", "Al", "Al", "Al", "Al", "Al", "Al", "Al", "Al", "Al", "Al", "Al", "Ti", "Ti", "Ti", "Ti", "Ti", "Ti", "Ti", "Ti", "Ti", "Ti", "Ti", "Ti", "Ti", "Ti", "Ti", "Ti", "N", "N", "N", "N", "N", "N", "N", "N", "N", "N", "N", "N", "N", "N", "N", "N", "Ti", "Ti", "Ti", "Ti", "Ti", "Ti", "Ti", "Ti", "Ti", "Ti", "Ti", "Ti", "Ti", "Ti", "Ti", "Ti", "Bi", "Bi", "Bi", "Bi", "Bi", "Bi", "Bi", "Bi", "Bi", "Bi", "Bi", "Bi", "Bi", "Bi", "Bi", "Bi", "Bi", "Bi", "Bi", "Bi", "Bi", "Bi", "Bi", "Bi", "Bi", "Bi", "Bi", "Bi", "Bi", "Bi", "Bi", "Bi", "Bi", "Bi", "Bi", "Bi", "Bi", "Bi", "Bi", "Bi", "Bi", "Bi"], "positions_angstrom": [[5.897, 8.569, 16.801], [1.4, 0.803, 16.802], [2.976, 3.497, 16.805], [4.555, 5.955, 16.801], [8.933, 8.62, 16.804], [4.47, 0.857, 16.809], [5.928, 3.403, 16.816], [7.458, 5.958, 16.802], [11.908, 8.584, 16.822], [7.428, 0.857, 16.765], [8.911, 3.417, 16.807], [10.399, 6.102, 16.808], [14.851, 8.582, 16.805], [10.381, 0.877, 16.822], [11.939, 3.388, 16.805], [13.319, 5.981, 16.804], [7.42, 9.43, 14.618], [2.965, 1.718, 14.6], [4.461, 4.281, 14.626], [5.95, 6.856, 14.616], [10.404, 9.437, 14.623], [5.941, 1.714, 14.612], [7.428, 4.28, 14.62], [8.915, 6.868, 14.618], [13.371, 9.434, 14.614], [8.912, 1.716, 14.616], [10.404, 4.291, 14.602], [11.888, 6.869, 14.629], [16.335, 9.437, 14.619], [11.875, 1.714, 14.628], [13.369, 4.288, 14.624], [14.856, 6.854, 14.604], [-0.004, -0.001, 13.432], [1.48, 2.572, 13.435], [2.973, 5.141, 13.435], [4.458, 7.716, 13.437], [2.969, -0.002, 13.438], [4.455, 2.571, 13.431], [5.943, 5.142, 13.432], [7.428, 7.718, 13.435], [5.943, -0.001, 13.429], [7.427, 2.571, 13.429], [8.913, 5.146, 13.438], [10.4, 7.721, 13.434], [8.912, 0.0, 13.429], [10.398, 2.573, 13.432], [11.886, 5.15, 13.436], [13.37, 7.717, 13.432], [5.939, 8.572, 12.267], [1.482, 0.854, 12.266], [2.969, 3.428, 12.265], [4.457, 5.999, 12.266], [8.912, 8.576, 12.268], [4.453, 0.854, 12.265], [5.94, 3.428, 12.264], [7.43, 5.999, 12.267], [11.883, 8.572, 12.265], [7.427, 0.855, 12.262], [8.914, 3.43, 12.265], [10.398, 6.003, 12.267], [14.856, 8.571, 12.265], [10.398, 0.856, 12.264], [11.884, 3.428, 12.266], [13.368, 6.0, 12.266], [7.427, 9.434, 10.035], [2.971, 1.715, 10.035], [4.456, 4.288, 10.035], [5.942, 6.861, 10.035], [10.398, 9.434, 10.035], [5.942, 1.715, 10.035], [7.427, 4.288, 10.035], [8.913, 6.861, 10.035], [13.369, 9.434, 10.035], [8.913, 1.715, 10.035], [10.398, 4.288, 10.035], [11.884, 6.861, 10.035], [16.34, 9.434, 10.035], [11.884, 1.715, 10.035], [13.369, 4.288, 10.035], [14.855, 6.861, 10.035], [5.94, 8.578, 7.791], [1.484, 0.859, 7.791], [2.969, 3.432, 7.791], [4.454, 6.005, 7.791], [8.911, 8.578, 7.791], [4.454, 0.859, 7.791], [5.94, 3.432, 7.791], [7.425, 6.005, 7.791], [11.882, 8.578, 7.791], [7.425, 0.859, 7.791], [8.911, 3.432, 7.791], [10.396, 6.005, 7.791], [14.853, 8.578, 7.791], [10.396, 0.859, 7.791], [11.882, 3.432, 7.791], [13.367, 6.005, 7.791], [11.882, 0.002, 6.629], [13.367, 2.575, 6.629], [14.852, 5.148, 6.629], [16.338, 7.721, 6.629], [2.969, 0.002, 6.629], [4.454, 2.575, 6.629], [5.94, 5.148, 6.629], [7.425, 7.721, 6.629], [5.94, 0.002, 6.629], [7.425, 2.575, 6.629], [8.911, 5.148, 6.629], [10.396, 7.721, 6.629], [8.911, 0.002, 6.629], [10.396, 2.575, 6.629], [11.882, 5.148, 6.629], [13.367, 7.721, 6.629], [7.426, 9.436, 5.5], [2.969, 1.717, 5.5], [4.454, 4.29, 5.5], [5.94, 6.863, 5.5], [10.396, 9.436, 5.5], [5.94, 1.717, 5.5], [7.426, 4.29, 5.5], [8.911, 6.863, 5.5], [13.367, 9.436, 5.5], [8.911, 1.717, 5.5], [10.396, 4.29, 5.5], [11.882, 6.863, 5.5], [16.338, 9.436, 5.5], [11.882, 1.717, 5.5], [13.367, 4.29, 5.5], [14.853, 6.863, 5.5], [10.796, 4.629, 19.302], [15.029, 6.313, 19.312], [16.03, 10.653, 19.622], [19.342, 7.686, 19.281], [20.35, 12.107, 19.291], [23.591, 9.075, 19.631], [18.454, 3.32, 19.607], [17.812, 12.561, 21.174], [15.915, 3.894, 21.173], [16.815, 8.133, 21.135], [20.212, 5.27, 21.139], [21.014, 9.637, 21.135], [12.47, 6.574, 21.176], [25.298, 11.113, 21.177], [9.17, 2.783, 23.533], [13.414, 4.253, 23.533], [14.263, 8.664, 23.533], [17.658, 5.724, 23.533], [18.507, 10.134, 23.533], [21.902, 7.194, 23.533], [22.751, 11.604, 23.533], [10.868, 4.744, 25.146], [15.112, 6.214, 25.146], [15.96, 10.624, 25.146], [19.356, 7.684, 25.146], [20.205, 12.095, 25.146], [23.6, 9.154, 25.146], [18.507, 3.273, 25.146], [17.658, 12.585, 27.544], [15.96, 3.763, 27.544], [16.809, 8.174, 27.544], [20.205, 5.234, 27.544], [21.054, 9.644, 27.544], [12.565, 6.704, 27.544], [25.298, 11.114, 27.544], [9.17, 2.783, 29.157], [13.414, 4.253, 29.157], [14.263, 8.664, 29.157], [17.658, 5.724, 29.157], [18.507, 10.134, 29.157], [21.902, 7.194, 29.157], [22.751, 11.604, 29.157]]}, "structure_relaxed_by_DFT": {"cell_angstrom": [[11.884, 0.0, 0.0], [5.942, 10.292, 0.0], [0.0, 0.0, 34.657]], "elements": ["Al", "Al", "Al", "Al", "Al", "Al", "Al", "Al", "Al", "Al", "Al", "Al", "Al", "Al", "Al", "Al", "Ti", "Ti", "Ti", "Ti", "Ti", "Ti", "Ti", "Ti", "Ti", "Ti", "Ti", "Ti", "Ti", "Ti", "Ti", "Ti", "N", "N", "N", "N", "N", "N", "N", "N", "N", "N", "N", "N", "N", "N", "N", "N", "Ti", "Ti", "Ti", "Ti", "Ti", "Ti", "Ti", "Ti", "Ti", "Ti", "Ti", "Ti", "Ti", "Ti", "Ti", "Ti", "Al", "Al", "Al", "Al", "Al", "Al", "Al", "Al", "Al", "Al", "Al", "Al", "Al", "Al", "Al", "Al", "Ti", "Ti", "Ti", "Ti", "Ti", "Ti", "Ti", "Ti", "Ti", "Ti", "Ti", "Ti", "Ti", "Ti", "Ti", "Ti", "N", "N", "N", "N", "N", "N", "N", "N", "N", "N", "N", "N", "N", "N", "N", "N", "Ti", "Ti", "Ti", "Ti", "Ti", "Ti", "Ti", "Ti", "Ti", "Ti", "Ti", "Ti", "Ti", "Ti", "Ti", "Ti", "Bi", "Bi", "Bi", "Bi", "Bi", "Bi", "Bi", "Bi", "Bi", "Bi", "Bi", "Bi", "Bi", "Bi", "Bi", "Bi", "Bi", "Bi", "Bi", "Bi", "Bi", "Bi", "Bi", "Bi", "Bi", "Bi", "Bi", "Bi", "Bi", "Bi", "Bi", "Bi", "Bi", "Bi", "Bi", "Bi", "Bi", "Bi", "Bi", "Bi", "Bi", "Bi"], "positions_angstrom": [[5.918, 8.571, 16.785], [1.447, 0.814, 16.799], [2.975, 3.46, 16.807], [4.514, 6.003, 16.797], [8.921, 8.603, 16.786], [4.436, 0.876, 16.828], [5.941, 3.419, 16.797], [7.442, 5.979, 16.786], [11.895, 8.588, 16.802], [7.427, 0.858, 16.772], [8.936, 3.439, 16.824], [10.377, 6.053, 16.805], [14.852, 8.551, 16.818], [10.383, 0.86, 16.798], [11.904, 3.409, 16.804], [13.348, 6.002, 16.807], [7.422, 9.428, 14.594], [2.966, 1.715, 14.609], [4.46, 4.29, 14.608], [5.95, 6.86, 14.593], [10.405, 9.437, 14.602], [5.941, 1.712, 14.596], [7.424, 4.28, 14.6], [8.908, 6.869, 14.596], [13.371, 9.435, 14.594], [8.909, 1.716, 14.594], [10.399, 4.291, 14.61], [11.879, 6.866, 14.609], [16.334, 9.438, 14.599], [11.879, 1.71, 14.607], [13.368, 4.289, 14.599], [14.856, 6.858, 14.608], [-0.002, -0.001, 13.423], [1.481, 2.572, 13.432], [2.972, 5.143, 13.431], [4.456, 7.72, 13.429], [2.972, -0.0, 13.431], [4.452, 2.574, 13.432], [5.943, 5.144, 13.423], [7.427, 7.719, 13.418], [5.941, 0.002, 13.422], [7.427, 2.571, 13.422], [8.911, 5.145, 13.431], [10.397, 7.721, 13.425], [8.91, -0.001, 13.421], [10.4, 2.576, 13.43], [11.884, 5.15, 13.433], [13.37, 7.715, 13.43], [5.938, 8.577, 12.261], [1.485, 0.86, 12.264], [2.97, 3.43, 12.266], [4.454, 6.002, 12.264], [8.915, 8.579, 12.262], [4.453, 0.86, 12.264], [5.938, 3.431, 12.262], [7.428, 6.0, 12.262], [11.883, 8.574, 12.262], [7.426, 0.858, 12.263], [8.914, 3.432, 12.264], [10.399, 6.003, 12.265], [14.853, 8.573, 12.263], [10.399, 0.86, 12.261], [11.882, 3.431, 12.266], [13.368, 6.004, 12.266], [7.427, 9.434, 10.035], [2.971, 1.715, 10.035], [4.456, 4.288, 10.035], [5.942, 6.861, 10.035], [10.398, 9.434, 10.035], [5.942, 1.715, 10.035], [7.427, 4.288, 10.035], [8.913, 6.861, 10.035], [13.369, 9.434, 10.035], [8.913, 1.715, 10.035], [10.398, 4.288, 10.035], [11.884, 6.861, 10.035], [16.34, 9.434, 10.035], [11.884, 1.715, 10.035], [13.369, 4.288, 10.035], [14.855, 6.861, 10.035], [5.94, 8.578, 7.791], [1.484, 0.859, 7.791], [2.969, 3.432, 7.791], [4.454, 6.005, 7.791], [8.911, 8.578, 7.791], [4.454, 0.859, 7.791], [5.94, 3.432, 7.791], [7.425, 6.005, 7.791], [11.882, 8.578, 7.791], [7.425, 0.859, 7.791], [8.911, 3.432, 7.791], [10.396, 6.005, 7.791], [14.853, 8.578, 7.791], [10.396, 0.859, 7.791], [11.882, 3.432, 7.791], [13.367, 6.005, 7.791], [11.882, 0.002, 6.629], [13.367, 2.575, 6.629], [14.852, 5.148, 6.629], [16.338, 7.721, 6.629], [2.969, 0.002, 6.629], [4.454, 2.575, 6.629], [5.94, 5.148, 6.629], [7.425, 7.721, 6.629], [5.94, 0.002, 6.629], [7.425, 2.575, 6.629], [8.911, 5.148, 6.629], [10.396, 7.721, 6.629], [8.911, 0.002, 6.629], [10.396, 2.575, 6.629], [11.882, 5.148, 6.629], [13.367, 7.721, 6.629], [7.426, 9.436, 5.5], [2.969, 1.717, 5.5], [4.454, 4.29, 5.5], [5.94, 6.863, 5.5], [10.396, 9.436, 5.5], [5.94, 1.717, 5.5], [7.426, 4.29, 5.5], [8.911, 6.863, 5.5], [13.367, 9.436, 5.5], [8.911, 1.717, 5.5], [10.396, 4.29, 5.5], [11.882, 6.863, 5.5], [16.338, 9.436, 5.5], [11.882, 1.717, 5.5], [13.367, 4.29, 5.5], [14.853, 6.863, 5.5], [10.846, 4.677, 19.32], [15.046, 6.242, 19.337], [16.031, 10.649, 19.6], [19.344, 7.685, 19.324], [20.296, 12.117, 19.303], [23.565, 9.079, 19.612], [18.467, 3.333, 19.587], [17.771, 12.551, 21.208], [15.947, 3.867, 21.21], [16.813, 8.123, 21.105], [20.234, 5.277, 21.121], [20.994, 9.648, 21.127], [12.48, 6.628, 21.211], [25.291, 11.115, 21.096], [9.169, 2.782, 23.511], [13.413, 4.252, 23.511], [14.262, 8.663, 23.511], [17.658, 5.722, 23.511], [18.506, 10.133, 23.511], [21.902, 7.193, 23.511], [22.751, 11.603, 23.511], [10.867, 4.742, 25.124], [15.111, 6.212, 25.124], [15.96, 10.623, 25.124], [19.355, 7.683, 25.124], [20.204, 12.093, 25.124], [23.6, 9.153, 25.124], [18.506, 3.272, 25.124], [17.658, 12.584, 27.522], [15.96, 3.762, 27.522], [16.809, 8.173, 27.522], [20.204, 5.232, 27.522], [21.053, 9.643, 27.522], [12.565, 6.703, 27.522], [25.297, 11.113, 27.522], [9.169, 2.782, 29.135], [13.413, 4.252, 29.135], [14.262, 8.663, 29.135], [17.658, 5.722, 29.135], [18.506, 10.133, 29.135], [21.902, 7.193, 29.135], [22.751, 11.603, 29.135]]}, "work_of_adhesion_is_capped": "The calculated work to part is larger than the metal's own work of cohesion, so the work of adhesion is the latter. The work to part is the interface's, and a margin of under about 0.1 J/m² doesn't settle which would break first.", "run_times": ["search of a film's placings with PET-MAD (170 atoms): 88 s on 16 vCPUs (AMD EPYC).", "r²SCAN+rVV10 relaxation of a slab (170 atoms): 228 s on 60 vCPUs (Intel Xeon).", "r²SCAN+rVV10 relaxation of a slab, 4 runs (42 to 128 atoms): 60 to 260 s each on 16 vCPUs (AMD EPYC, Intel Xeon)."]}